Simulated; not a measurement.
{"formula": "SrIr2Ga2", "space_group": "P4/nmm", "property": "plasma frequency and Fermi velocity", "method": {"name": "r²SCAN", "program": "The DFT code and BoltzTraP2 26.3.1", "known_error": "In our tests on 28 metals, its plasma frequencies missed the measured ones by 13% in the median and were mostly too high, most of all in the magnets Fe and FeSn, at 1.7 and 2.6 times the measured."}, "notes": ["BoltzTraP2 interpolated the bands from 660 irreducible k-points. The sums over the Fermi surface are at 300 K, without spin–orbit coupling. The plasma frequency is Drude's, unscreened. All electrons are taken to have one mean free path λ, which isn't calculated. Correlations that make electrons heavier are left out."], "structure": {"origin_choice": 2, "cell": {"a": 4.317, "c": 10.201}, "sites": [["Sr", "2c", 0.25, 0.25, 0.2419], ["Ir", "2a", 0.75, 0.25, 0], ["Ir", "2c", 0.25, 0.25, 0.6261], ["Ga", "2b", 0.75, 0.25, 0.5], ["Ga", "2c", 0.25, 0.25, 0.8758]], "relaxed_in": "r²SCAN", "starting_structure": "a calculated one from the Open Quantum Materials Database"}, "values": {"plasma_frequency_eV": 3.74, "rms_fermi_velocity_1e5_m_per_s": 5.53, "resistivity_times_mean_free_path_1e-16_ohm_m2": 20.3, "lowest_plasma_frequency_eV": 2.41, "highest_plasma_frequency_eV": 4.25, "resistivity_times_mean_free_path_along_best_axis_1e-16_ohm_m2": 15.9, "resistivity_times_mean_free_path_along_worst_axis_1e-16_ohm_m2": 46.3}, "ground_state": {"method": "r²SCAN", "program": "dft", "energy_above_hull_meV_per_atom": 46, "magnetic_order": "none"}, "notes_on_the_results": {"notes": ["The plasma frequency is 4.25 eV in the ab plane and 2.41 along c, with a root mean square of 3.74. On their own k-mesh, these sums have 0.33 states per eV and atom at the Fermi level.", "The resistivity times λ is 15.9 × 10⁻¹⁶ Ω m² in the ab plane and 46.3 along c, with a harmonic mean of 20.3.", "The remaining notes are on the crystal's structure and ground state.", "The crystal lies 46 meV per atom above another structure of this formula, one built by analogy with a form of SrRh₂Ga₂, in space group Fddd."]}, "run_times": {"this_property": ["r²SCAN single point with band energies (10 atoms, 256 k-points, bands at 50 k-points): 33 s on 4 vCPUs (Intel Xeon).", "r²SCAN single point with band energies, 6 runs (10 atoms, 256 k-points): from 7 s (bands at 126 k-points) to 37 s (bands at 320 k-points) on 16 vCPUs, summing to 1.7 min.", "BoltzTraP2, band interpolation and Boltzmann transport, 4 runs (10 atoms, 9 bands): from 5 s (50 irreducible k-points) to 9 s (660 irreducible k-points) on 4 vCPUs (AMD EPYC), summing to 26 s.", "Together these used 31 vCPU-minutes."]}}